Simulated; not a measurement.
{"formula": "Bi3InSn2Se8", "space_group": "C2/m", "property": "surface energy and band edges", "of": {"face": "(0 0 1)", "terminations": ["Se, with Bi at 0.73 Å beneath it as cut", "Se, with Sn at 0.51 Å beneath it as cut"]}, "method": {"name": "r²SCAN+rVV10 on a slab", "program": "dft"}, "notes": ["The cut breaks 3.6 Bi–Se (2.85 Å) bonds per nm², for the two new faces together.", "The slab's two sides differ, so its energy and stress are their means, and any pair of numbers is in the order of the terminations.", "The slab is bare and stoichiometric. A learned potential (PET-OMat) chose its cut.", "The values leave out spin–orbit coupling.", "The remaining notes are on the crystal's structure and ground state.", "Without spin–orbit coupling, the gap in r²SCAN+rVV10 of a compound of Pb, Bi or Po can be far wider than the real one, as it is in PbTe and Bi₂Te₃.", "With spin–orbit coupling a gap in r²SCAN+rVV10 is usually too narrow, so it needn't be nearer the real one than the gap without."], "caution": "Some of these results are doubtful; see the notes after them.", "values": {"mean_surface_energy_J_per_m2": null, "ionisation_energy_eV": null, "electron_affinity_eV": null}, "structure": {"cell": {"a": 13.636, "b": 4.123, "c": 15.429, "beta": 114.09}, "sites": [["Bi", "2a", 0, 0, 0], ["Bi", "4i", 0.3495, 0, 0.1396], ["In", "2d", 0, 0.5, 0.5], ["Sn", "4i", 0.2819, 0, 0.6428], ["Se", "4i", 0.0028, 0, 0.1918], ["Se", "4i", 0.1184, 0, 0.4648], ["Se", "4i", 0.3354, 0, 0.9365], ["Se", "4i", 0.3397, 0, 0.3209]], "relaxed_in": "r²SCAN+rVV10", "starting_structure": "a calculated one from the Open Quantum Materials Database", "slab": {"atoms": 28, "thickness_A": 28.2, "surface_cell": {"a": 4.12, "b": 7.12, "gamma": 73.2}}}, "ground_state": {"method": "r²SCAN+rVV10", "program": "dft", "energy_above_hull_meV_per_atom": 8, "magnetic_order": "none"}, "notes_on_the_results": {"notes": ["As cut, the slab seems to have an electric field inside, from a polar cut or from charge that passes between its sides, and it wasn't relaxed. Another termination of this face needn't have one. Such a field tilts a slab's levels, and makes its energy depend on its thickness. So its figures are unreliable, and none is given as a value.", "The remaining notes are on the crystal's structure and ground state.", "Spin–orbit coupling takes the ground state's density of states at the Fermi level from 0.00 to 0.03 per eV per atom."], "on_the_method": {"known_error": "None applies, since it gives no value."}}, "run_times": {"this_property": ["The learned potential PET-OMat, first guess at the structure, which DFT may not use (14 atoms): 9 s on 4 vCPUs (Intel Xeon).", "The learned potential PET-OMat, screening and relaxations of candidate slabs, 4 runs (at most 128 atoms): from 54 s (1 face) to 13 min (15 faces) on 16 vCPUs, summing to 17 min.", "r²SCAN+rVV10 relaxation in a fixed cell, 6 runs (cell with vacuum): from 42 s (28 atoms, 12 k-points, 7 steps) to 2.6 min (84 atoms, 6 k-points, 6 steps) on 16 vCPUs (AMD EPYC), summing to 10 min.", "r²SCAN+rVV10 single point, 12 runs: from 13 s (14 atoms, 84 k-points) to 2.2 min (28 atoms, 112 k-points, cell with vacuum) on 16 vCPUs (AMD EPYC), summing to 12 min.", "r²SCAN+rVV10 single point, 3 runs: from 14 s (14 atoms, 84 k-points) to 60 s (14 atoms, 560 k-points) on 16 vCPUs (AMD EPYC), summing to 89 s.", "r²SCAN+rVV10 single point with band energies, 4 runs: from 10 s (14 atoms, 64 k-points, bands at 1 k-point) to 6.6 min (126 atoms, 6 k-points, bands at 14 k-points, cell with vacuum) on 16 vCPUs (AMD EPYC), summing to 12 min.", "r²SCAN+rVV10 single point with band energies (14 atoms, 40 k-points, bands at 1 k-point): 17 s on 4 vCPUs (AMD EPYC).", "HSE06 single point with band energies (14 atoms, 40 k-points, bands at 4 k-points): 55 s on 32 vCPUs (Intel Xeon).", "HSE06 single point, 2 runs (cell with vacuum): 3.2 min (28 atoms, 8 k-points) and 4.3 min (56 atoms, 4 k-points) on 16 vCPUs (AMD EPYC).", "Together these used 17 vCPU-hours.", "These runs were for 4 cuts of its faces together."]}}